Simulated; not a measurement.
{"property": "XPS core-level shifts at a defect", "host": "germanium", "formula": "Ge", "space_group": "Fd-3m", "defect": "an interstitial Li", "symbol": "Li_i(+1)", "charge": 1, "series": ["Core-level shifts of the host's atoms around an interstitial guest in germanium"], "method": "Every value is calculated by DFT, and not measured, in the plane-wave PAW program VASP 6.6.1. The cell has 216 sites, on the measured lattice (at 298 K, doi:10.1107/S0021889875010965), with one mean-value k-point, a cutoff of 410 eV, a finer grid for the density than usual and the PAW files Ge_GW and Li_GW. The Ge that gets a hole has Ge_d_GW instead, whose d shell is in the valence, both with the hole and without, but not in the relaxation or the table of atoms. The start is the lowest state of this charge in an earlier search of many sites, shapes and spins, in r²SCAN and HSE06. Its relaxation is in the meta-GGA r²SCAN, as a closed shell. That state's bonds, charges and core levels are used to choose at most three atoms, within 5.5 Å of the defect. On that structure, r²SCAN, the screened hybrid HSE06 and the GGA PBEsol give each one's binding energy as the difference of two total energies (ΔSCF), without and with a whole core hole. Its electron leaves the cell, the valence electrons relax, and the atoms and the other core electrons are held. The hole has no spin, and there is no spin–orbit coupling. Such an energy holds a constant of the PAW file, so only its shift is given, from a reference in the same supercell. Our own code aligns each cell with the perfect one by its far atoms' core levels, and takes out the potential of a charged defect's images, as Kumagai and Oba's point charges (Phys. Rev. B 89, 195205) in the crystal's calculated static permittivity. Bader charges are from critic2, with the smooth valence density summed in the whole density's basins, so they can differ from all-electron ones. The warm-ups start from neutral atoms' density, which in a charged cell draws a harmless warning from VASP's mixer (BRMIX).", "definitions": "A positive shift is to a higher binding energy. It's that between two peaks of one sample, with one Fermi level, in the limit of few defects. A defect that moves the Fermi level also moves all the peaks together, which isn't counted. A charged defect's own potential is counted, with no screening by free carriers or by a nearby defect of the other sign. The initial-state part is from the Kohn–Sham core level in the ground state, and the screening part is the rest, which is negative where the electrons screen the hole better than at the reference. The final state is the one that an SCF with a closed shell reached, and there are no satellites, widths or intensities. Few atoms lie beside a dilute defect, so a shift doesn't show that its peak could be seen. A small v is a vacancy.", "lab_check": "This method missed its lab check, whose mark was a mean miss of 25%. On 36 shifts of a host's atom with one or two known bonds changed, r²SCAN's mean miss was 0.63 eV, or 56% of the measured shifts' mean size (59% in HSE06 and 52% in PBEsol). Of the 34 that were measured at 0.3 eV or more, it gave 33 the right sign and 1 almost no shift, but it gave the smaller shift of Si–H in silicon the wrong sign. All are lines of O, C, Si, Ge or As, so no metal's line was checked, and none was measured at a lone defect in a bulk crystal. They are of the same bond at a surface, at an interface or in a film, where its strain, screening and charge differ. Our shift was too large in 13 of the 14 where our defect was charged (mostly O–H), and too small in 15 of the 22 where it was neutral. On 6 shifts between two forms of a guest, mostly in heavily doped or implanted samples, r²SCAN's mean miss was 2.55 eV (89%), with every sign right. Most of that miss is from two shifts in SiO₂ between forms of opposite charge, which it made about 2.5 times too large.", "known_error": "In our tests in r²SCAN, a cell about twice as large moved 35 shifts at 16 charged defects by a mean 0.02 eV (1.5% of their mean size) and at most 0.08, and 12 shifts at 6 neutral ones by a mean 0.04 eV (6%) and at most 0.15, at a deep defect in silicon. A cutoff of 600 eV with harder PAW files for the light elements moved 20 shifts by a mean 0.01 eV (0.7%). Like atoms' core levels in the perfect cells differ by up to 0.04 eV, and mostly by under 0.01, so a shift of under 0.1 eV means little. Searching 61 defects again, with three times the random moves, found a lower state at 7 of their 183 stable charges (4%).", "notes": ["Li's own line isn't given, as this defect is the reference for Li's other forms in this crystal.", "With one k-point, atoms that should be alike beside a deep defect in silicon can differ in their places and shifts, and the most shifted of them is the one given. This host's narrow gap probably gives it the same error."], "lines": [{"line": "Ge 2p", "atom": "Ge2", "which": "the Ge whose bonds the defect changes most, or one of several such, which is on or near a site of its own, 2.5 Å from the nearest part of the defect", "neighbours_in_r²SCAN": "4 Ge at 2.44 to 2.50 Å and 1 Li at 2.53 Å", "Bader_charge_in_r²SCAN_e": -0.14, "against": "the line of Ge in the perfect crystal", "shift_eV": {"r²SCAN": 0.34, "HSE06": 0.34, "PBEsol": 0.31}, "agreement_between_methods": "The three methods agree on the sign. They span 0.03 eV, or 9% of their mean size.", "parts_in_r²SCAN_eV": {"initial_state": 0.37, "screening": -0.03}, "alignment_and_images_included_in_r²SCAN_eV": 0.15, "reference_sites_in_r²SCAN": [{"neighbours": "4 Ge at 2.45 Å", "Bader_charge_e": 0.0}]}], "structure_in_r²SCAN": {"shape": "One Li lies between the sites, with 10 Ge at 2.53 to 2.86 Å.", "largest_force_eV_per_Å": 0.03, "triplet_above_the_closed_shell_at_this_structure_and_k_point_eV": 0.68, "nearest_and_most_shifted_atoms": {"columns": "atom, x, y and z (Å from the defect's middle), Bader charge (e), and initial-state shift (eV; Ge 2p) from its own site in the perfect crystal, or for one of the defect's own atoms from its reference. The initial-state shifts of Ge are rough here, with the d shell frozen, which has moved them by up to 0.6 eV, or more than their size", "rows": ["Li1 0.000 0.000 0.000 +0.84 –", "Ge2 1.463 -1.459 1.460 -0.14 +0.36", "Ge3 -1.462 -1.457 -1.465 -0.14 +0.36", "Ge4 -1.465 1.467 1.459 -0.14 +0.36", "Ge5 1.464 1.469 -1.470 -0.14 +0.36", "Ge6 0.001 -2.848 -0.004 -0.07 +0.32", "Ge7 -0.002 0.004 2.849 -0.07 +0.32", "Ge8 2.852 0.005 -0.007 -0.07 +0.32", "Ge9 -2.854 0.004 -0.004 -0.06 +0.32", "Ge10 -0.001 2.858 -0.006 -0.06 +0.32", "Ge11 0.002 0.006 -2.858 -0.06 +0.32", "Ge12 -1.423 -4.246 1.421 +0.01 +0.19", "Ge13 1.421 1.427 4.247 +0.01 +0.19", "Ge14 -1.425 -1.420 4.248 +0.01 +0.19", "Ge15 4.248 1.426 1.419 +0.01 +0.19", "Ge16 1.425 -4.247 -1.428 +0.01 +0.19"]}, "primitive_cell_Å": ["0.0000 2.8289 -2.8289", "-2.8285 -2.8288 0.0000", "0.0000 2.8289 2.8289"], "supercell_matrix": [[3, 6, 3], [3, 0, 3], [3, 0, -3]], "nearest_image_Å": 17}, "run_times": ["r²SCAN relaxation in VASP, with core levels and a triplet's single point (217 atoms): 1,499 s on 16 vCPUs (AMD EPYC).", "r²SCAN relaxation of the perfect cell in VASP, with core levels (216 atoms): 403 s on 16 vCPUs (AMD EPYC).", "r²SCAN single point in VASP, and its Bader charges in critic2, 2 runs (216 to 217 atoms): 751 to 897 s each on 16 vCPUs (AMD EPYC).", "r²SCAN single points without a core hole and with each, in VASP, from a semilocal warm-up, 2 runs (216 to 217 atoms): 720 to 1,184 s each on 16 vCPUs (AMD EPYC, Intel Xeon).", "HSE06 single point without a core hole, in VASP, from a semilocal warm-up, 3 runs (216 to 217 atoms): 1,335 to 2,442 s each on 16 vCPUs (AMD EPYC, Intel Xeon).", "HSE06 single point with a core hole, in VASP, from a semilocal warm-up, 2 runs (216 to 217 atoms): 1,995 to 2,021 s each on 16 vCPUs (AMD EPYC).", "PBEsol single points without a core hole and with each, in VASP, from a semilocal warm-up, 2 runs (216 to 217 atoms): 379 to 407 s each on 16 vCPUs (AMD EPYC).", "PBEsol single point without a core hole, in VASP, from a semilocal warm-up (216 atoms): 180 s on 16 vCPUs (AMD EPYC)."]}